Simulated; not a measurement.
{"formula": "RbTmP4O12", "space_group": "P2_1/c", "property": "doping limits", "method": {"name": "r²SCAN supercells of the charged native defects, at one k-point, corrected for their size, and set against HSE06's band edges", "program": "VASP 6.6.1, with our DFT code for the band edges and the permittivity, and pydefect 0.10.1 for the correction", "known_error": "Where two crystals' limits differed by 0.75 eV or more, the one with the lower value had reached the higher measured carrier density in 26 of 26 p-type pairs, mostly against three oxides, and 36 of 47 n-type ones, and in wide gaps the limits can be too hopeful by 0.7 eV or more."}, "notes": ["A limit is the Fermi level at which the first of these native defects costs nothing, and says nothing of whether a dopant dissolves or is shallow.", "The remaining notes are on the crystal's structure and ground state.", "Tm is calculated as trivalent, with its 4f electrons held in the core, so their moment and levels are left out. Its PAW file is pslibrary's, regenerated with an added f projector that was set by agreement with VASP.", "Tm's empty 4f level may really lie below the conduction band, and narrow the gap.", "The gap in r²SCAN is usually too narrow, unless a real 4f level lies inside it."], "caution": "Some of these results are doubtful; see the notes after them.", "structure": {"cell": {"a": 10.199, "b": 8.793, "c": 12.685, "beta": 124.13}, "sites": [["Rb", "4e", 0.2331, 0.0629, 0.0428], ["Tm", "4e", 0.3158, 0.7278, 0.8176], ["P", "4e", 0.0248, 0.0241, 0.2802], ["P", "4e", 0.1985, 0.6128, 0.0247], ["P", "4e", 0.3272, 0.1708, 0.3685], ["P", "4e", 0.3906, 0.0919, 0.7424], ["O", "4e", 0.0364, 0.5508, 0.9011], ["O", "4e", 0.0737, 0.5868, 0.7191], ["O", "4e", 0.1349, 0.5933, 0.3016], ["O", "4e", 0.1555, 0.1571, 0.3455], ["O", "4e", 0.1634, 0.7146, 0.0997], ["O", "4e", 0.269, 0.0469, 0.5967], ["O", "4e", 0.2807, 0.2102, 0.756], ["O", "4e", 0.2973, 0.6727, 0.9818], ["O", "4e", 0.3719, 0.0256, 0.3367], ["O", "4e", 0.4249, 0.5427, 0.325], ["O", "4e", 0.4317, 0.2437, 0.4949], ["O", "4e", 0.4745, 0.6773, 0.7429]], "relaxed_in": "r²SCAN", "starting_structure": "a calculated one from the Materials Project"}, "values": {"host_band_gap_eV": 7.58, "p_type_limit_above_valence_band_eV": 0.59, "n_type_limit_below_conduction_band_eV": 2.93, "growth_for_these_limits": "the best for each doping", "are_only_lower_bounds": true}, "ground_state": {"method": "r²SCAN", "program": "our DFT code", "energy_above_hull_meV_per_atom": 0, "magnetic_order_without_4f_moments": "none"}, "notes_on_the_results": {"notes": ["The limits are from vacancies of Rb, Tm, P and O; interstitial Rb, Tm, P and O; the antisites O on Rb, O on Tm, O on P, Rb on O, Tm on O, Tm on Rb, P on O, P on Tm, Rb on Tm and Tm on P. Of the sites of P and O, only three each were calculated. Net charges are in brackets, with any spin. With its electrons paired, each is taken at its usual charges, or, if it has none, at growing charges of both signs, up to one that is too great for it, and beyond 4 only as far as its ions' full charges lead. Unpaired electrons are tried where one of those states has a level for them. A listed state needn't be the defect's stable one anywhere in the gap, and at a high charge may include carriers that the host traps beside it. The supercell has 72 atoms, and its images lie 8.8 Å apart. There, at one mean-value k-point, away from Γ, VASP relaxed 189 defect structures with PBEsol, and then, with r²SCAN, each defect's best at each charge that it held. A relaxation stops, often at its first step in the second functional, once it is predicted to gain under 4 meV more in the first or 8 meV in the second, and that gain is counted. One that runs out of steps may have up to 50 meV left. The size correction (after Kumagai and Oba) uses a static permittivity of 6.1 to 7.3 by axis.", "Aligned by the mean electrostatic potential, HSE06's valence-band top lies 0.85 eV below r²SCAN's, and its conduction-band bottom 0.32 eV above r²SCAN's, whose gap is 6.42 eV with the supercell's settings. The 4f electrons of Tm are held in the core, so any band edge, level or trapping that they would bring is left out. The chemical potentials are bounded by the crystal's competing phases, calculated in our DFT code with r²SCAN at 0 K, and by O₂ at 1000 K and 1 bar, with free energies from CODATA and the NIST-JANAF tables. Any lower form of its own formula is ignored.", "p-type limit: 0.59 eV, counted from the valence-band top into the gap. With the Fermi level there, Tm on Rb (2+) and interstitial Tm (3+) cost nothing. This is in the growth that favours p-type doping most, with chemical potentials, counted from the elements at 0 K, of −4.20 eV for Rb, −11.90 eV for Tm, −4.73 eV for P and −1.10 eV for O, in equilibrium with O₂ gas at 1000 K and 1 bar, solid RbPO₃ from the Materials Project and solid TmP₅O₁₄ from the Materials Project.", "In that growth, with the Fermi level at the valence-band top, the formation energies, in the order in which the donors would pin it, are −1.17 eV for Tm on Rb (2+), −1.75 eV for interstitial Tm (3+), −1.36 eV for Rb on O (3+), −0.50 eV for the O vacancy (2+), −0.15 eV for interstitial Rb (+), −0.20 eV for Rb on O (4+, spin 1/2), 0.00 eV for interstitial P (3+), 0.42 eV for interstitial P (4+, spin 1/2), 0.47 eV for P on Tm (3+, spin 1/2), 1.13 eV for P on O (5+), 1.73 eV for P on O (4+, spin 1/2), 0.93 eV for P on Tm (2+), 1.84 eV for P on O (3+), 1.64 eV for Rb on O (2+, spin 1/2), 2.02 eV for interstitial P (2+, spin 1/2), 1.22 eV for the O vacancy (+, spin 1/2), 4.69 eV for Tm on O (3+), 3.21 eV for interstitial Tm (2+, spin 1/2), 6.83 eV for O on Tm (3+, spin 2), 4.61 eV for P on O (2+, spin 1/2), 2.68 eV for P on Tm (+, spin 1/2), 8.72 eV for O on P (3+), 6.27 eV for O on P (2+, spin 1/2), 3.19 eV for Rb on O (+), 3.40 eV for O on Rb (+), 7.05 eV for Tm on O (2+, spin 1/2), 7.11 eV for O on Tm (2+, spin 3/2), 4.42 eV for Tm on Rb (+, spin 1/2), 6.65 eV for P on O (+), 6.85 eV for O on P (+), 8.37 eV for O on Tm (+, spin 1) and 13.09 eV for Tm on O (+). Where a defect costs more at a greater charge, by these energies it never takes that charge with the Fermi level in the gap. For a lower form of Tm on O (+), a lower form of Tm on O (3+), Tm on O (5+) and a lower form of P on O (5+) there is only a rough estimate from PBEsol, by which each would pin the Fermi level later. Tm on Rb (2+) has 7 O at 2.27 to 2.48 Å and 2 P at 2.87 to 3.68 Å, where Rb had 11 O at 2.91 to 3.52 Å and 2 P at 3.50 Å (of which 7 O are now 3.67 to 4.80 Å away), and lies 2.1 Å off the site.", "n-type limit: 2.93 eV, counted from the conduction-band bottom into the gap. With the Fermi level there, the Rb vacancy (−) costs nothing. This is in the growth that favours n-type doping most, with chemical potentials, counted from the elements at 0 K, of −2.70 eV for Rb, −7.42 eV for Tm, 0.00 eV for P and −3.18 eV for O, in equilibrium with elemental P, solid RbPO₃ from the Materials Project and solid RbTmP₂O₇ from the Materials Project.", "In that growth, with the Fermi level at the conduction-band bottom, the formation energies, in the order in which the acceptors would pin it, are −2.93 eV for the Rb vacancy (−), −4.34 eV for interstitial O (2−), −3.41 eV for Rb on Tm (2−), −4.79 eV for the Tm vacancy (3−), −4.99 eV for the P vacancy (5−), −3.56 eV for the P vacancy (4−, spin 1/2), −1.49 eV for O on Rb (2−, spin 1/2), −1.87 eV for O on Rb (3−), −1.77 eV for P on O (3−), −0.58 eV for Tm on P (2−), −0.56 eV for P on O (2−, spin 1/2), −0.55 eV for O on P (4−, spin 1/2), −0.13 eV for P on O (−), −0.50 eV for O on P (5−), 0.03 eV for the Tm vacancy (2−, spin 1/2), 0.57 eV for O on Tm (3−), 0.49 eV for interstitial O (−, spin 1/2), 2.03 eV for O on P (3−, spin 1), 2.05 eV for Rb on O (3−), 2.58 eV for Rb on O (2−, spin 1/2), 4.15 eV for O on Tm (2−, spin 1/2), 6.13 eV for O on P (2−, spin 1/2), 3.08 eV for O on Rb (−), 3.08 eV for Rb on Tm (−, spin 1/2), 4.12 eV for Tm on P (−, spin 1/2), 6.76 eV for Tm on O (−), 8.91 eV for O on Tm (−) and 10.07 eV for O on P (−). Where a defect costs more at a greater charge, by these energies it never takes that charge with the Fermi level in the gap. For a lower form of O on Rb (3−), O on Tm (5−), O on Tm (4−), a lower form of O on P (5−), O on P (7−), Rb on O (−), a lower form of Rb on O (3−), Tm on O (3−), Tm on O (2−) and a lower form of P on O (3−) there is only a rough estimate from PBEsol, by which each would pin the Fermi level later. Around the Rb vacancy (−), its 11 nearest O (at first 2.91 to 3.52 Å away) move about 0.05 Å outwards, and its 2 nearest P (at first 3.50 Å away) move by under 0.05 Å on average.", "HSE06 often falls short in a gap this wide. DD-RSH-CAM, a hybrid whose exact exchange follows the crystal's screening in r²SCAN, puts the band edges 10.3 eV apart, by our DFT code and without spin–orbit coupling. In oxides that is often 0.5 eV or more too wide. With its edges in place of HSE06's, the same defects would give a p-type limit of 2.48 eV and an n-type limit of 3.75 eV. That can't be trusted across so large a difference, but the limits from HSE06 are probably too hopeful.", "Interstitial P (5+), O on Rb (3+), O on Rb (2+), O on Tm (4+), Tm on Rb (3+), P on O (7+) and P on O (6+) are left out, since each doesn't hold that charge here, and takes electrons from the valence band or from distant atoms. Whether a defect holds a charge was tested only in PBEsol or r²SCAN, so a state that is left out might be held with the Fermi level between r²SCAN's band edge and HSE06's. The p-type limit lies beyond r²SCAN's own band edge, so such a state could pin the Fermi level sooner. A hole or an electron in a wide orbital that is made of a band's own states is taken to move with that band's edge from r²SCAN to HSE06. The formation energies above include that change, which is 0.85 eV for O on Tm (+, spin 1), 1.69 eV for O on P (3+), 0.85 eV for Rb on O (4+, spin 1/2) and 0.85 eV for Rb on Tm (−, spin 1/2).", "A self-trapped hole in the perfect crystal, which isn't counted here, costs nothing with the Fermi level 1.06 eV above the valence-band top, so by this method it pins the Fermi level there first."]}, "run_times": {"this_property": ["Our DFT code, r²SCAN single point (72 atoms, 18 k-points): 15 s on 16 vCPUs (AMD EPYC).", "Our DFT code, HSE06 single point with band energies (72 atoms, 8 k-points, bands at 1 k-point): 6.5 min on 32 vCPUs (Intel Xeon).", "Our DFT code, r²SCAN single point with band energies (72 atoms, 24 k-points, bands at 4 k-points): 28 s on 16 vCPUs (Intel Xeon).", "Our DFT code, r²SCAN DFPT Γ-point phonons, permittivity and Born charges with their ground state (72 atoms, 18 k-points): 2.2 h on 16 vCPUs (AMD EPYC).", "pydefect, finite-size charge corrections, 254 runs: 2 to 5 s each on 4 vCPUs, summing to 14 min.", "Our DFT code, r²SCAN DFPT permittivity and Born charges with their ground state (72 atoms, 18 k-points): 15 min on 16 vCPUs (Intel Xeon).", "Our DFT code, RPA@r²SCAN dielectric matrix at one q-point with its ground state (72 atoms, 1 k-point, 3,928 empty bands, 100 eV screening cutoff): 6.3 min on 16 vCPUs (Intel Xeon).", "Our DFT code, DD-RSH-CAM single point (72 atoms, 8 k-points): 5.5 min on 32 vCPUs (Intel Xeon).", "Our DFT code, DD-RSH-CAM's screened stand-in single point with band energies (72 atoms, 8 k-points, bands at 1 k-point): 6.5 min on 32 vCPUs (Intel Xeon).", "Its runs, timed or not, include those on the perfect crystal, and any on an element, but not those behind its hull of competing phases."]}}